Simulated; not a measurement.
{"formula": "Ru3Al2Si3", "space_group": "P-1", "property": "point defect", "of": {"defect": "Si on Al's site", "site": ["Al", "2i", 0.4219, 0.6749, 0.0592]}, "method": {"name": "HSE06 supercell at one k-point, with the atoms held where r²SCAN left them after a search in PBEsol, and corrected for its size", "program": "VASP 6.6.1, with our DFT code for the band gap and the permittivities, and pydefect 0.10.1 for the correction"}, "notes": ["Only the nearest neighbours are listed, so longer bonds may be left out.", "A shallow level's depth isn't the hybrid's own, since the model takes its mass and permittivity from the study in r²SCAN.", "The remaining notes are on the crystal's structure and ground state.", "In an intermetallic compound, boride, carbide or silicide of a transition metal, the gap in r²SCAN can be too wide as well as too narrow."], "caution": "Some of these results are doubtful; see the notes after them.", "values": {"host_band_gap_eV": 0.6, "stable_charges": [1, 0], "further_charges_may_be_stable": true, "transition_levels": [{"charges": "+1/0", "above_valence_band_eV": 0.6, "below_conduction_band_eV": 0.0, "kind": "shallow donor"}]}, "structure": {"cell": {"a": 4.756, "b": 6.635, "c": 7.817, "alpha": 102.7, "beta": 106.35, "gamma": 100.59}, "sites": [["Ru", "2i", 0.0399, 0.2886, 0.4217], ["Ru", "2i", 0.1372, 0.32, 0.0571], ["Ru", "2i", 0.3683, 0.0269, 0.2343], ["Al", "2i", 0.048, 0.643, 0.2681], ["Al", "2i", 0.4219, 0.6749, 0.0592], ["Si", "2i", 0.1891, 0.9771, 0.8884], ["Si", "2i", 0.2657, 0.0253, 0.5227], ["Si", "2i", 0.4589, 0.5848, 0.6484]], "relaxed_in": "r²SCAN", "starting_structure": "a guess, made by putting other elements into another crystal's structure, and relaxing or resizing it with learned potentials"}, "ground_state": {"method": "r²SCAN", "program": "our DFT code", "energy_above_hull_meV_per_atom": 0, "magnetic_order": "none"}, "notes_on_the_results": {"notes": ["Charges from +1 to −1 were calculated, in a supercell of 80 atoms whose images lie 10.5 Å apart. There, at one mean-value k-point, away from Γ, VASP relaxed eleven defect structures with PBEsol, and then, with r²SCAN, the best at each charge that the defect held. A relaxation stops, often at its first step in the second functional, once it is predicted to gain under 4 meV more in the first or 8 meV in the second, and that gain is counted. One that runs out of steps may have up to 50 meV left. The size correction (after Kumagai and Oba) uses a static permittivity of 35 to 43 by axis, from our DFT code's perturbation theory with r²SCAN. That functional gives this crystal a direct gap of only 0.19 eV, so the permittivity is a rough one, from a coarse k-mesh that avoids the points of high symmetry. Of two sites it is on the one that is lowest at a charge of +1, by 0.29 eV in PBEsol. Its other charges were started only there, and on another site its levels may differ.", "VASP then ran HSE06 on two of the defect's structures and on the perfect cell, with the atoms held. Those are the states that were stable in r²SCAN or might become so, and the hybrid hasn't tested any other charge. The valence-band top is the perfect cell's highest level, moved by r²SCAN's step from its k-point to the true top, and the gap of 0.6 eV is HSE06's by our DFT code.", "As the Fermi level rises through the gap, the defect's charge goes from +1 to 0. (+1/0) is shallow: no deeper state of its electron was found, and a hydrogen-like model with a calculated band mass of 0.42 free-electron masses binds it by under 0.01 eV. No negative state was found to be stable in the gap.", "Counting from the valence-band top, the study from r²SCAN's energies, in the same gap, has (+1/0) shallow, under 0.01 eV from the conduction-band bottom by a hydrogen-like model.", "At a charge of +1, it has 4 Ru at 2.41 to 2.48 Å, 2 Si at 2.57 to 2.88 Å and 3 Al at 2.62 to 2.93 Å, where Al had 4 Ru at 2.49 to 2.57 Å, 2 Si at 2.55 to 2.86 Å and 3 Al at 2.62 to 2.94 Å.", "In HSE06 some of the charge is in a band at a charge of 0, so that state is left out.", "This method can miss carriers that trap themselves on low-spin Co in its oxides, so it may miss one on Ru here, and a shallow level may in truth be deep. At a charge of −1 the extra electrons spread widely from each of the search's usual starting structures that settled in PBEsol, whose conduction band lies too low. A DX centre isn't ruled out.", "These further numbers aren't settled. A state at a charge of 0 isn't counted, since some of the charge is in a band. If it is counted, then by HSE06's own states, at +1 and 0, (+1/0) lies 0.09 eV below the conduction-band bottom. The energy of so spread an electron depends on the cell. At its one k-point, the perfect crystal's lowest empty level lies 0.20 eV above the conduction-band bottom, and the electron gains up to 0.12 eV by exchange with itself."], "on_the_method": {"known_error": "This sort of defect wasn't checked systematically, but donors' levels deeper than 0.1 eV were 0.3 eV from measured ones on average, and anion vacancies' 0.5 eV."}}, "run_times": {"this_property": ["Our DFT code, r²SCAN single point (16 atoms, 45 k-points): 10 s on 4 vCPUs (AMD EPYC).", "Our DFT code, HSE06 single point with band energies, 2 runs (16 atoms, 72 k-points): 4.1 min (bands at 5 k-points) and 4.9 min (bands at 7 k-points) on 16 vCPUs (AMD EPYC).", "Our DFT code, r²SCAN single point with band energies (16 atoms, 96 k-points, bands at 4 k-points): 7 s on 16 vCPUs (AMD EPYC).", "Our DFT code, r²SCAN DFPT permittivity and Born charges with their ground state (16 atoms, 45 k-points): 2.4 min on 16 vCPUs (AMD EPYC).", "Our DFT code, r²SCAN DFPT Γ-point phonons with their ground state (16 atoms, 45 k-points): 44 s on 16 vCPUs (AMD EPYC).", "pydefect, finite-size charge corrections, 11 runs: 2 to 3 s each on 4 vCPUs (AMD EPYC), summing to 32 s.", "Its runs, timed or not, include those on the perfect crystal, and the semilocal search for the defect's structures."]}}